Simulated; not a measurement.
{"formula": "Fe6IrGa", "space_group": "R-3m", "property": "magnetic moments under pressure", "method": {"name": "r²SCAN, from cells of slightly less and more volume with the shape and atoms relaxed, at 0 K", "program": "dft", "known_error": "In our tests of r²SCAN on three strongly magnetic metals, the net moment's fall with pressure was within 12% of the measured one in two of them, but three times too small in YFe₂, and in 29 crystals whose d ln m/d ln V was 1 or more, another meta-GGA found no magnetic order in half, and typically differed by a factor of two in the rest."}, "notes": ["The values leave out spin–orbit coupling.", "The remaining notes are on the crystal's structure and ground state.", "r²SCAN puts the magnetic metals Cr, Fe and Co too low in energy beside many of their compounds, so one that has been made can seem unstable, most of all where that element is among its competing phases.", "The magnetic orders were compared without spin–orbit coupling, which is strong on Ir, and can change which is lowest.", "r²SCAN can give a metal moments that are too large, or that the real one lacks, and can choose the wrong order."], "values": {"log_moment_slope_with_log_volume": 0.58, "hydrostatic_bulk_modulus_GPa": 179}, "structure": {"cell": {"a": 4.129, "c": 20.327}, "sites": [["Fe", "6c", 0, 0, 0.1246], ["Fe", "6c", 0, 0, 0.2475], ["Fe", "6c", 0, 0, 0.3751], ["Ir", "3a", 0, 0, 0], ["Ga", "3b", 0, 0, 0.5]], "relaxed_in": "r²SCAN", "starting_structure": "a calculated one from the Alexandria database"}, "ground_state": {"method": "r²SCAN", "program": "dft", "energy_above_hull_meV_per_atom": 28, "magnetic_order": "ferromagnetic"}, "notes_on_the_results": {"notes": ["With 2% less and more volume (steps of 0.02 in ln V), and the shape and atoms relaxed, in the same magnetic order, the pressure changes by +3.74 and −3.42 GPa, which is a bulk modulus of 179 GPa. Each 1% of volume changes a by 0.32% and c by 0.36%.", "The integral of the spin density's size, which is 2.39 μB per atom, changes by −1.18% when squeezed and by +1.13% when stretched, so d ln m/d ln V is 0.58. The net moment changes by −0.185 and +0.173 μB per formula unit."]}, "run_times": {"this_property": ["r²SCAN relaxation in a fixed cell, 5 runs (8 atoms, 864 k-points, spin-polarised): from 9 s (1 step) to 19 s (4 steps) on 16 vCPUs (AMD EPYC), summing to 76 s."]}}